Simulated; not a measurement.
{"property": "adsorption energy", "adsorbate": "SF4", "adsorbate_name": "sulfur tetrafluoride", "adsorbate_formula": "F4S", "surface": "α-cristobalite SiO₂(101) with 4.9 single silanols per nm²", "series": ["Adsorption of fluorinating gases on α-cristobalite SiO₂(101) with 4.9 single silanols per nm², changing the gas", "Adsorption of compounds of S on α-cristobalite SiO₂(101) with 4.9 single silanols per nm², changing the ligands", "Adsorption of the compounds MF4 on α-cristobalite SiO₂(101) with 4.9 single silanols per nm², changing the central atom M", "Adsorption of SF4 on hydroxylated crystalline oxides, changing the oxide", "Adsorption of SF4 on hydroxylated SiO₂, changing its form and face", "Adsorption of SF4 on the metals, nitrides and oxides that meet in selective deposition, changing the surface"], "definition": "The energy of the slab with one adsorbate, less those of the relaxed clean slab and the free adsorbate, so that a negative one means binding. It has no zero-point, thermal or spin–orbit term.", "method": "Plane-wave PAW DFT, with a dipole correction and Gaussian smearing of 0.01 eV, extrapolated to none. r²SCAN+rVV10 relaxed the slabs at a cutoff of 570 eV with the Γ point. rev-vdW-DF2, RPBE-D3, HSE06-D3 and ωB97M-V are self-consistent single points on those structures, at 510 eV (570 for ωB97M-V). D3 is the dftd3 library's, with zero damping for RPBE and Becke–Johnson damping for HSE06. The free adsorbate is in a box, at Γ. The DFT code's cutoffs are the middle of a smooth edge, and its single points have its search for lower electronic states. The slab's runs have no spin, and that with the adsorbate was tested for a magnetic state.", "slab": "The slab was cut from the bulk crystal, with two sheets of tetrahedra. Its lowest layers are held at the bulk's places, and their cut bonds are capped with H. Its top was annealed with the learned potential PET-MAD-S 1.6, and r²SCAN+rVV10 then chose among several forms. Its cell has 64 O, 32 Si and 16 H, and one adsorbate on one side, which is 0.61 per nm².", "search": "The learned potential PET-MAD with D3 and another learned potential proposed poses from 208 starts and 48 further moves. DFT took a few steps in 10 trials, and went on to relax 4. The search was for the whole molecule, and didn't look for its reactions, whose products may lie much lower. Starts were put in contact, so a barrier may lie between the gas and a structure here.", "known_errors": "Against 14 measured energies of small molecules on hydroxylated silica, r²SCAN+rVV10 failed our check. It missed them by 0.51 eV on average (95% of their mean), mostly binding too strongly, and changes between like cases by 0.30 eV (326%). The other methods' errors in the energies were 83% in rev-vdW-DF2, 78% in RPBE-D3, 101% in HSE06-D3 and 93% in ωB97M-V. All but one of those cases set a powder against the best site of a small patch of glass, which has deep hollows and strained Si. They leave out additions across a Si–O bond, by a rule made after the first results. On quartz, the one crystal, r²SCAN+rVV10's error was 5%. None of those adsorbates had F. In 76 adsorptions of molecules on silicon and, less often, its oxide and nitride, mostly weak ones, the mean differences from our values corrected to CCSD(T) were 8% (0.05 eV) for r²SCAN+rVV10, 10% for rev-vdW-DF2, 12% for ωB97M-V, 15% for RPBE-D3 and 17% for HSE06-D3. In 70 random cases, two searches that were at least as thorough as this one differed by over 0.05 eV in five (by up to 1.2 eV, or about 50%), and in a sixth only one of them found a minimum with the molecule whole. So a lower structure is missed in a few per cent or more. In 25 cases, 1.3 to 2 times the area moved the energy by 0.02 eV on average (1%), and 0.19 at most. In 27 cases on nine crystalline faces, a slab half as thick again moved it by 0.01 eV on average (1%) and 0.08 at most, but on rutile TiO₂(110) the thickness moved it by up to 0.3 eV (12%).", "adsorption_energy_eV": {"r²SCAN+rVV10": -0.55, "rev-vdW-DF2": -0.47, "RPBE-D3": -0.36, "HSE06-D3": -0.49, "ωB97M-V": -0.5}, "agreement": "The 5 functionals agree on the sign. They span 0.19 eV, or 35% of r²SCAN+rVV10's value.", "log10_of_the_desorption_rate_per_s": {"about": "Only an estimate, which takes the binding energy for the barrier. Its prefactor of 1e16 per second is assumed, and could be off by two or three powers of ten. Each 0.1 eV of error in the energy is about another, and r²SCAN+rVV10 mostly binds too strongly, so the true rate is probably higher, and may lie outside the range. A reaction may come first.", "150 °C": {"r²SCAN+rVV10": 9, "range_over_the_functionals": [9, 12]}, "300 °C": {"r²SCAN+rVV10": 11, "range_over_the_functionals": [11, 13]}}, "in_r²SCAN+rVV10": {"geometry": {"about": "A bond here is a distance within 0.4 Å of the sum of two covalent radii, or 0.3 Å with H.", "binding": "No atom of it is within bonding distance of the surface. It accepts 2 hydrogen bonds.", "hydrogen_bonds_ang": [{"surface O–H···F": 1.8}, {"surface O–H···F": 1.96}], "height_of_its_lowest_S_over_the_outermost_O_ang": 1.14, "its_most_changed_bonds_free_and_adsorbed_ang": {"S–F": [[1.662, 1.797], [1.663, 1.628], [1.562, 1.55], [1.562, 1.559]]}, "largest_move_in_the_slab_but_for_H_ang": {"O": 0.4}, "shortest_distance_to_its_periodic_images_ang": 9.51}, "parts_of_the_energy_eV": {"straining_the_slab": 0.2, "straining_the_adsorbate": 0.15, "joining_the_two_in_those_shapes": -0.9}, "rVV10's_term_within_the_whole_eV": -0.19, "bader_charges_e": {"net_on_the_adsorbate's_atoms": -0.02, "at_its_closest_bonds_before_and_after": {"surface H (which had bonds to 1 O)": [0.62, 0.65], "adsorbate F (which had bonds to 1 S)": [-0.66, -0.66]}}, "dipole_of_the_free_adsorbate_debye": 0.59, "shift_of_the_vacuum_level_on_adsorption_eV": -0.03, "vibrations": {"about": "Harmonic and unscaled. The slab is fixed. Modes against the surface are rough, and those under 100 cm⁻¹ aren't listed.", "free_per_cm": [860, 828, 718, 537, 518, 509, 451, 339, 217], "adsorbed_per_cm": [867, 834, 690, 518, 484, 434, 419, 337, 245, 124], "change_of_zero_point_energy_on_adsorption_eV": 0.02}, "other_relaxed_structures": [{"binding": "No atom of it is within bonding distance of the surface. It accepts 1 hydrogen bond.", "energy_from_the_same_zero_eV": -0.44}], "structure": {"about": "In Å, from the slab's nearest atom, with z along the outward normal.", "cell_ang": [[12.857, 0.0, 0.0], [-2.052, 12.692, 0.0], [0.0, 0.0, 29.0]], "adsorbate": ["S 1.18 -2.80 0.85", "F 2.27 -2.70 1.95", "F -0.09 -2.69 1.74", "F 1.17 -4.42 1.03", "F 1.21 -1.01 0.86"], "nearest_atoms_of_the_slab": ["H 0.00 0.00 0.00", "H 2.58 0.14 0.04", "O 3.40 -2.83 -0.62", "O -0.45 0.50 -0.70", "O 3.26 0.78 -0.21", "H 4.29 -2.65 -0.30", "O 0.30 -1.61 -2.17", "O -0.85 -3.96 -1.65", "O 1.67 -3.78 -2.36", "Si -0.56 -0.24 -2.15", "Si 0.19 -3.17 -2.60", "Si 3.22 -3.43 -2.13"]}}, "orbital_levels_from_the_vacuum_eV": {"about": "A thin slab's edges differ from a thick crystal's, and may be those of either face. An empty level within 1.2 eV of the vacuum is left out.", "r²SCAN+rVV10": {"clean_slab_over_the_whole_zone": {"highest_filled": -8.31, "lowest_empty": -1.59}, "free_adsorbate": {"highest_filled": -8.72, "lowest_empty": -3.04}, "with_the_adsorbate_on_the_mesh": {"highest_filled": -8.15, "lowest_empty": -3.06, "shares_of_those_on_the_adsorbate": [0.0, 0.91]}}, "HSE06": {"clean_slab_over_the_whole_zone": {"highest_filled": -9.17, "lowest_empty": -1.4}, "free_adsorbate": {"highest_filled": -9.65, "lowest_empty": -2.61}, "with_the_adsorbate_on_the_mesh": {"highest_filled": -9.07, "lowest_empty": -2.59, "shares_of_those_on_the_adsorbate": [0.0, 0.9]}}}, "runs_below": "They are those on the slab with its adsorbate, and any that ran out of memory. The references' had like inputs, and are left out with their warnings. The first steps were stopped after six on purpose, which the DFT code can call a failure.", "run_times": ["relaxations with a learned potential, and not DFT (117 atoms): 38 s on one shared H100.", "search for poses with the learned potential PET-MAD-S 1.6.0 and D3 (117 atoms): 1,543 s on 16 vCPUs (AMD EPYC).", "r²SCAN+rVV10 first steps from several poses in the DFT code, 3 runs (117 atoms): 134 to 280 s each on 8 vCPUs (AMD EPYC).", "r²SCAN+rVV10 relaxation, 4 runs (117 atoms): 118 to 175 s each on 8 vCPUs (AMD EPYC).", "r²SCAN+rVV10 forces at displaced structures, for vibrations, in the DFT code (117 atoms): 984 s on 8 vCPUs (AMD EPYC).", "r²SCAN+rVV10 single point, 2 runs (117 atoms): 88 to 249 s each on 8 vCPUs (AMD EPYC).", "rev-vdW-DF2 and RPBE single points (117 atoms): 46 s on 8 vCPUs (AMD EPYC).", "HSE06 single point (117 atoms): 22 s on one H200.", "ωB97M-V single point (117 atoms): 26 s on one H200."]}